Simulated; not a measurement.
{"formula": "Tl3Bi2TiTe6", "space_group": "C2/m", "property": "electric field gradients and quadrupole couplings", "method": {"name": "r²SCAN+rVV10", "program": "dft", "known_error": "In our tests on 74 crystals, none a known magnet or with a U, 83 quadrupole couplings lay typically 10% from the measured ones, but small ones can be far off, and in four salts with nearly degenerate d orbitals Fe's Mössbauer splittings were mostly 1.6 to 3 times too large."}, "notes": ["The gradients are for atoms at rest. Vzz is the tensor's principal value of largest size. A coupling is the size of eQVzz/h, for the isotope's tabulated quadrupole moment Q (Stone, IAEA, INDC(NDS)-0833, 2021, and for Bi arXiv:2503.19488). A site's number counts its element's sites in the structure's order. The gradients are calculated with harder PAW data than usual, which can change the gradients at elements other than Bi by about a tenth.", "Spin–orbit coupling is left out, which can move the gradients at and beside Tl, Bi and Te. In our tests it moved some heavy elements' by next to nothing, and Bi's in Bi₂Se₃ by over half.", "The gradients are those of the magnetic state, whose order, uneven filling of the orbitals or slight distortion can give a site a gradient or an asymmetry that the structure's symmetry forbids. Where it makes a site's atoms differ, the largest is given. An NQR line leaves out the hyperfine field of that order, which would split it.", "The remaining notes are on the crystal's structure and ground state.", "Without spin–orbit coupling, the gap in r²SCAN+rVV10 of a compound of Pb, Bi or Po can be far wider than the real one, as it is in PbTe and Bi₂Te₃.", "r²SCAN+rVV10 can choose the wrong magnetic order, or give one to a crystal that really has none."], "caution": "Some of these results are doubtful; see the notes after them.", "values": {"sites": {"Tl1": {"Vzz_1e21_V_per_m2": 8.62, "asymmetry": 0.9}, "Tl2": {"Vzz_1e21_V_per_m2": -6.92, "asymmetry": 0.11}, "Bi": {"Vzz_1e21_V_per_m2": 1.97, "asymmetry": 0.5, "Vzz_axis": "along b", "isotope": "209Bi", "quadrupole_coupling_size_MHz": 20.1, "highest_NQR_line_MHz": 3.28}, "Ti": {"Vzz_1e21_V_per_m2": 6.0, "asymmetry": 0.45, "isotope": "49Ti", "quadrupole_coupling_size_MHz": 35.8, "highest_NQR_line_MHz": 7.51}, "Te1": {"Vzz_1e21_V_per_m2": -18.5, "asymmetry": 0.12}, "Te2": {"Vzz_1e21_V_per_m2": -16.5, "asymmetry": 0.02}}}, "structure": {"cell": {"a": 7.659, "b": 13.169, "c": 8.257, "beta": 107.9}, "sites": [["Tl", "2a", 0, 0, 0], ["Tl", "4g", 0, 0.3249, 0], ["Bi", "4h", 0, 0.1645, 0.5], ["Ti", "2d", 0, 0.5, 0.5], ["Te", "4i", 0.2636, 0, 0.7166], ["Te", "8j", 0.2241, 0.3457, 0.7111]], "relaxed_in": "r²SCAN+rVV10", "starting_structure": "a calculated one from the Alexandria database"}, "ground_state": {"method": "r²SCAN+rVV10", "program": "dft", "energy_above_hull_meV_per_atom": 23, "magnetic_order": "ferromagnetic", "kind_of_order_is_decided_in_this_method": false}, "notes_on_the_results": {"notes": ["By Löwdin's projections, Bi's p orbital along the axis of Vzz holds 0.85 electrons, and the two across it 0.85 each on average. These counts move charge from anions to cations, so they compare only between sites with like neighbours, and to about 0.03 electron. In our tests an imbalance of under 0.2 electron followed the gradient poorly.", "Where the asymmetry is near 1, Vzz's sign and axis say little.", "The remaining notes are on the crystal's structure and ground state.", "The magnetic order is undecided, since the lowest states are too close to rank with confidence."]}, "run_times": {"this_property": ["r²SCAN+rVV10 single point with electric field gradients (12 atoms, 567 k-points, spin-polarised, 800 eV cutoff): 38 min on 32 vCPUs (Intel Xeon).", "r²SCAN+rVV10 single point with electric field gradients (12 atoms, 240 k-points, spin-polarised, 800 eV cutoff): 8.4 min on 16 vCPUs (Intel Xeon).", "r²SCAN+rVV10 single point (12 atoms, 294 k-points, spin-polarised): 2.5 min on 16 vCPUs (Intel Xeon).", "Together these used 23 vCPU-hours."]}}